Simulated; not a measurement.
{"film": "amorphous In–Zn oxide (In:Zn = 1:1)", "defect": "one added O", "series": "Added O atoms in amorphous In–Zn oxide (In:Zn = 1:1), from site to site", "method": "Plane-wave PAW DFT in our DFT code, at the one k-point (¼, ¼, ¼) and at the film's own fixed lattice. r²SCAN found the structures, with the middle of a smooth cutoff at 330 eV in the searches and then at 540 eV. HSE06, DD-PBE0 and HISS are single points at those structures, at 510 eV. DD-PBE0 has 1/ε∞ = 0.248 of exact exchange, by the film's calculated ε∞, and HISS is a double range-separated hybrid. An even number of electrons was relaxed without spin, and then tested for a lower magnetic state in r²SCAN, but in the hybrids only at a peroxide's saddles with a narrow gap. \"HSE06, relaxed\" is no single point, but has each structure converged again in HSE06. At each charge DFT relaxed starting structures about the site. Where a first round of those gave a form of the wanted sort, with an even number of electrons, a learned potential proposed more. The lowest form of that sort was taken, which needn't be the lowest in the cell. Where hops were searched, it then settled, step by step, into any lower minimum that it reaches with its charge kept, either over less than 0.2 eV or, if that minimum is no hop away, by a way no higher than its lowest hop. The film wasn't annealed about it. At −2 the added O is an oxide ion like the rest, and is taken to be the one that is left over when all O are matched to the perfect film's sites by the least movement. At 0 two O are bonded, as a peroxide. The first starts lay within about 3.5 Å of the chosen O, and were followed wherever they relaxed to. The charge −1, which has one hole within 4.2 Å of the added O, was searched from their forms. A single hole counts as trapped if two atoms have at least 0.45 of its spin in r²SCAN, by Hirshfeld's moments. r²SCAN tends to spread a hole, and to distort the film too little about it. It may find none where a hybrid would, and the hybrids' single points may bind one too weakly. That, or a missed form, would make the correlation energy U too low. So a hole was also relaxed in HSE06 directly, with the metals pushed back from one O near the defect, and the spin set there. It began from r²SCAN's lowest minimum, or from the form with no hole, and r²SCAN's starts may include its result. In \"HSE06, relaxed\", levels and comparisons between sites take the lower of the two forms, unless that hole went over 4.2 Å away. Where it's over 0.1 eV the lower, those comparisons leave out the other methods' values that involve this charge, as a film's means always do. They leave out those values in every method where HSE06's hole didn't stay at the defect, and r²SCAN's lies over 0.2 eV above one that spread or went elsewhere. A formation energy has the Fermi level at the same method's conduction edge, counts O from ½O₂ at rest, and has Kumagai and Oba's correction for a charge's images. A level (q/q′) is the Fermi level at which those charges' lowest forms tie. Unless they say otherwise, levels are counted from the same method's conduction edge in the perfect cell, with its atoms at rest, so a positive one is in the band. The valence edge is that cell's highest filled level, and a level under it means that the holes would rather be in the band. Two charges' forms may lie at different places, and what is calculated from both then includes the energy of that move. The edges are from a 2×2×2 mesh through Γ. Electrons that spread over more than a quarter of the atoms are the band's, and give no value. Atoms' charges and spins, lengths and harmonic wavenumbers are r²SCAN's, the last with all but the defect's own atoms held. A free energy adds the ideal gases, those atoms' modes and an O₂'s spin states, less the chosen O's three modes for each O of the film that those atoms include or replace, and no other change in the film's vibrations or edges. To see whether the glass itself had relaxed, each of r²SCAN's forms was undone and relaxed, which can miss a gain. A form one hop away wasn't, and may include one. It's the end of a hop that was recorded, and others may end lower. In, Ga and Zn count as bonded to O, F or N within 2.65, 2.35 and 2.5 Å, and to Cl within 0.35 more. Two anions are bonded within 2.1 Å, or 2.3 with Cl. A metal's count of O leaves out an added O₂. Its bond to O is broken or made if it passes that length by 0.15 Å on both sides. Coordinates are in Å from the middle of the defect's anions, or from the O that has most of a lone hole, as are a form's distances to the chosen site and to other forms. The film's change leaves out any atom that is added or taken out, with its bonds.", "film's_making": "The film is modelled by 7 cubic, periodic and stoichiometric cells of 162 atoms, with no surface and no hydrogen of their own. A learned potential cooled each from a melt, at 10 K/ps from 1,900 to 700 K, at no pressure. 5 more of this film's cells were dropped for beginning to crystallise. r²SCAN relaxed the cells to zero pressure, though a cube keeps a shear stress of about 1 GPa, and aged them: it put a vacancy (neutral, and +2) or a proton at each O, or a hydride beside each metal atom, relaxed, undid that and relaxed again, and kept any form that was over 0.04 eV lower with no O–O or metal–metal bond. A wider search can still find lower ones. A sputtered or ALD film isn't made so, and its structure may differ.", "known_errors": "At 30 sites of ten such defects in three compositions, r²SCAN's search was repeated with up to twice the starts and other random shakes. Of their 55 forms, 51 kept their energy within 0.05 eV. The other four differed by 0.3 to 0.5 eV (20 to 35% of r²SCAN's mean gap), two each way, so a search can miss a lower form. In cells four times as large, relaxed again in r²SCAN at the lower cutoff and with no new search, 55 formation energies moved by 0.13 eV, and 39 levels by 0.12 (root mean squares; both about 9% of that gap). Those of charged added O, of two holes and of two trapped electrons moved by up to 0.5. At the same structures, 16 r²SCAN levels differed in VASP by 0.04 eV, and 47 formation energies by 0.08 (root mean squares; 3 and 6% of that gap). From each method's conduction edge, 27 two-electron levels of added O, and of N, F or Cl in an O's place, lay on average 0.60 eV higher in r²SCAN than in the RPA with G₀W₀'s edge, and 0.42 higher in HSE06 (20 and 14% of G₀W₀'s gap). DD-PBE0's and HISS's differed from the RPA's by 2 and 4% of it (root mean squares).", "lab_check": "No energy or level of this defect in an amorphous film was compared with a measurement, so those and their trends with composition are unchecked. We found no sound measured energy of a peroxide of In, Ga or Zn. In crystals, the enthalpies of making Li₂O₂, SrO₂ and BaO₂ from their metals' oxides and O₂ were compared with measured ones, at 298 K and with r²SCAN's harmonic modes. HSE06's were too high by 0.29 eV for each added O (a root mean square; 49% of their size), which misses our bar of 0.2 eV, DD-PBE0's by 49%, HISS's by 41% and r²SCAN's by 27%. HSE06's changes between metals were off by 17% of the measured changes, within our bar of 50%. HSE06's gap of amorphous InGaZnO₄ is 21% under measured ones, and DD-PBE0's and HISS's are 8 to 9% over.", "cell": {"atoms": "In36 Zn36 O90", "side_Å": 12.81, "film's_density_g/cm³": 6.32}, "site": "cell 7, site 147, an O that was chosen at random, apart from its cell's others", "cell's_gap_eV": {"r²SCAN": 0.79, "HSE06": 1.88, "DD-PBE0": 2.55, "HISS": 2.76, "HSE06, relaxed": 1.96}, "calculated_static_permittivity_in_the_correction": 14.6, "charges": [{"charge": "0", "starting_structures": "45", "it_is": "a peroxide ion", "bonds": ["O–O at 1.500 Å"], "its_anions": [{"atom": "O", "its_metals_(and_how_many_O_each_has)": "Zn at 1.99 Å (4 O), In at 2.13 Å (6 O), Zn at 2.46 Å (5 O)", "Bader_charge_e": -0.74}, {"atom": "O", "its_metals_(and_how_many_O_each_has)": "Zn at 1.94 Å (5 O), In at 2.42 Å (6 O)", "Bader_charge_e": -0.69}], "from_the_chosen_site_Å": 4.04, "film's_change": {"furthest_move": "Zn by 0.89 Å", "move_over_0.5_Å": "1 Zn and 1 O", "bonds_broken": "1 Zn–O", "bonds_made": "1 Zn–O"}, "atoms_within_3.5_Å_xyz": "O -0.12 -0.21 -0.71; O 0.12 0.21 0.71; Zn -1.08 1.71 0.48; Zn -2.02 -0.77 -0.77; In 1.76 -0.54 -1.66; O -1.63 -2.10 0.66; In -0.95 -1.10 2.45; O 2.75 -1.03 0.10; Zn 0.06 -2.95 0.04; Zn 2.63 0.54 1.22; O 1.92 1.77 -1.50; O -2.89 0.90 -0.17; O -1.01 2.76 -1.14; O 0.71 -2.47 1.86; O 1.22 -2.70 -1.55; O -0.87 2.44 2.23; In 0.25 2.14 -2.75", "its_own_atoms'_wavenumbers_cm⁻¹": [843, 565, 454, 294, 232, 172], "formation_energy_eV": {"r²SCAN": 0.66, "HSE06": 0.93, "DD-PBE0": 0.92, "HISS": 0.94, "HSE06, relaxed": 0.91}, "to_add_for_a_free_energy_eV": {"against": "0.2 bar of O₂"}}, {"charge": "−1", "starting_structures": "18, of which 14 spread the hole over many atoms", "its_anions": [{"atom": "O", "its_metals_(and_how_many_O_each_has)": "Zn at 1.97 Å (4 O), In at 2.21 Å (5 O), In at 2.55 Å (6 O)", "Bader_charge_e": -0.9, "spin": 0.67}], "atoms_with_at_least_0.1_of_the_hole's_spin": [{"atom": "O", "its_metals_(and_how_many_O_each_has)": "Zn at 1.97 Å (4 O), In at 2.21 Å (5 O), In at 2.55 Å (6 O)", "Bader_charge_e": -0.9, "spin": 0.67, "is_the_defect's_own_atom": true}, {"atom": "O", "its_metals_(and_how_many_O_each_has)": "Zn at 1.89 Å (4 O), Zn at 2.03 Å (4 O), Zn at 2.08 Å (4 O), In at 2.15 Å (6 O)", "Bader_charge_e": -1.2, "spin": 0.14, "from_the_first_Å": 2.49, "is_the_defect's_own_atom": false}], "from_the_chosen_site_Å": 8.04, "film's_change": {"furthest_move": "Zn by 0.69 Å", "move_over_0.5_Å": "1 Zn and 2 O", "bonds_broken": "2 In–O and 1 Zn–O"}, "atoms_within_3.5_Å_xyz": "O 0.00 0.00 0.00; Zn -0.82 1.78 0.20; In 1.74 -0.27 -1.34; O -1.83 -0.97 -1.38; In -2.27 -0.91 0.72; O 1.95 -1.51 1.36; Zn -0.72 -2.50 -1.26; O -2.50 1.16 0.93; O -1.08 -1.51 2.32; O 1.23 -2.26 -1.55; O 2.78 1.18 -0.16; In 0.69 -0.56 2.90; Zn -1.08 0.24 -2.83; Zn 1.80 2.26 1.18; O -0.23 2.90 -1.26; O 0.84 0.49 -3.02; O -0.01 2.72 1.75", "formation_energy_eV": {"r²SCAN": 0.23, "HSE06": 0.5, "DD-PBE0": 0.19, "HISS": -0.04, "HSE06, relaxed": 0.44}, "of_which_the_images'_correction_in_r²SCAN_eV": 0.08, "the_hole_as_it_relaxed_in_HSE06_directly,_with_that_method's_lengths_and_spins": {"its_anions": [{"atom": "O", "its_metals_(and_how_many_O_each_has)": "Zn at 2.03 Å (4 O), In at 2.22 Å (5 O), In at 2.55 Å (6 O)", "spin": 0.79}], "atoms_with_at_least_0.1_of_the_hole's_spin": [{"atom": "O", "its_metals_(and_how_many_O_each_has)": "Zn at 2.03 Å (4 O), In at 2.22 Å (5 O), In at 2.55 Å (6 O)", "spin": 0.79, "is_the_defect's_own_atom": true}, {"atom": "O", "its_metals_(and_how_many_O_each_has)": "Zn at 1.91 Å (4 O), Zn at 2.03 Å (4 O), Zn at 2.09 Å (4 O), In at 2.14 Å (6 O)", "spin": 0.12, "from_the_first_Å": 2.45, "is_the_defect's_own_atom": false}], "from_the_chosen_site_Å": 8.01, "from_the_other_charges'_forms_Å": {"0": 5.3, "−2": 0.5}, "film's_change": {"furthest_move": "O by 1.13 Å", "move_over_0.5_Å": "3 O, 2 Zn and 1 In", "bonds_broken": "3 In–O and 2 Zn–O", "bonds_made": "1 In–O and 2 Zn–O"}, "formation_energy_eV": {"HSE06, relaxed": 0.49}, "notes": ["This is from a second start. From the first, which isn't counted, the hole went to an O 7.9 Å away, where it lies 0.31 eV lower."]}}, {"charge": "−2", "starting_structures": "39", "it_is": "an oxide ion", "its_anions": [{"atom": "O", "its_metals_(and_how_many_O_each_has)": "Zn at 1.97 Å (4 O), In at 2.19 Å (5 O), In at 2.23 Å (5 O), In at 2.55 Å (6 O)", "Bader_charge_e": -1.3}], "from_the_chosen_site_Å": 8.16, "film's_change": {"furthest_move": "O by 1.20 Å", "move_over_0.5_Å": "8 O, 3 Zn and 2 In", "bonds_broken": "5 In–O and 2 Zn–O", "bonds_made": "3 In–O and 4 Zn–O"}, "atoms_within_3.5_Å_xyz": "O 0.00 0.00 0.00; Zn -0.85 1.77 -0.23; In 1.45 -0.27 -1.62; In -2.01 -0.91 0.32; In 0.56 -0.58 2.42; O -2.59 1.10 0.45; Zn 1.70 2.19 0.84; O 2.67 1.03 -0.48; O -2.02 -1.02 -1.83; O -1.26 -1.65 2.10; O 1.99 -1.79 1.25; O -0.11 2.79 1.31; O 1.07 -2.28 -1.89; O 2.17 0.85 2.20; Zn -0.91 -2.56 -1.73; O -0.31 2.85 -1.72; O 0.68 0.46 -3.37; Zn -1.23 0.16 -3.27", "its_own_atoms'_wavenumbers_cm⁻¹": [483, 404, 290], "formation_energy_eV": {"r²SCAN": -0.69, "HSE06": -0.68, "DD-PBE0": -1.28, "HISS": -1.46, "HSE06, relaxed": -0.77}, "of_which_the_images'_correction_in_r²SCAN_eV": 0.31, "to_add_for_a_free_energy_eV": {"against": "0.2 bar of O₂"}}], "between_the_charges'_forms_in_r²SCAN_Å": {"0 and −1": 5.2, "0 and −2": 5.5, "−1 and −2": 0.4}, "levels_from_the_conduction_edge_eV": {"(0/−2)": {"r²SCAN": -0.68, "HSE06": -0.81, "DD-PBE0": -1.1, "HISS": -1.2, "HSE06, relaxed": -0.84}, "(0/−1)": {"r²SCAN": -0.42, "HSE06": -0.43, "DD-PBE0": -0.73, "HISS": -0.98, "HSE06, relaxed": -0.47}, "(−1/−2)": {"r²SCAN": -0.93, "HSE06": -1.18, "DD-PBE0": -1.47, "HISS": -1.43, "HSE06, relaxed": -1.21}}, "those_levels_over_the_valence_edge_eV": {"(0/−2)": {"r²SCAN": 0.11, "HSE06": 1.08, "DD-PBE0": 1.45, "HISS": 1.55, "HSE06, relaxed": 1.11}, "(0/−1)": {"r²SCAN": 0.37, "HSE06": 1.45, "DD-PBE0": 1.82, "HISS": 1.78, "HSE06, relaxed": 1.49}, "(−1/−2)": {"r²SCAN": -0.14, "HSE06": 0.71, "DD-PBE0": 1.08, "HISS": 1.33, "HSE06, relaxed": 0.74}}, "correlation_energy_U,_the_second_electron's_level_less_the_first's_eV": {"r²SCAN": -0.51, "HSE06": -0.75, "DD-PBE0": -0.74, "HISS": -0.45, "HSE06, relaxed": -0.75}, "stablest_of_these_charges_at_the_conduction_edge,_before_any_hop": {"r²SCAN": "−2", "HSE06": "−2", "DD-PBE0": "−2", "HISS": "−2", "HSE06, relaxed": "−2"}, "those_methods_agree_on_it": true, "notes": ["At charge −2, this is the form into which it settled while its hops were searched, 0.14 eV under the first search's lowest in r²SCAN.", "At charge 0, this is the form into which it settled while its hops were searched, 0.04 eV under the first search's lowest in r²SCAN.", "At charge −2, the film doesn't go back once the defect is undone, but in r²SCAN stays 0.12 eV over where it began.", "At charge −1, r²SCAN's search also reached a form that is 0.32 eV lower, but isn't counted, as it spreads its hole over many atoms.", "In r²SCAN the level (−1/−2) is under the valence edge, so that charge's holes would rather be in the band."], "note_on_the_runs": "A run of rough relaxations has up to four, with the time of all and the steps of the longest.", "run_times": ["rough r²SCAN relaxations of a search, in our DFT code, 51 runs (162 to 163 atoms): 100 to 1,629 s each on 4 vCPUs (AMD EPYC, AMD EPYC 9755, Intel Xeon).", "relaxations with a learned potential, and not DFT, 2 runs (163 atoms): 5 to 7 s each on one shared H100.", "r²SCAN relaxation and single point, in our DFT code, 10 runs (162 to 163 atoms): 198 to 693 s each on 8 vCPUs (AMD EPYC, AMD EPYC 9755, Intel Xeon).", "single points in HSE06, DD-PBE0, HISS, with the search for lower states, in our DFT code, 8 runs (163 atoms): 43 to 147 s each on one H100.", "HSE06 relaxation and single point, in our DFT code, 12 runs (163 atoms): 21 to 75 s each on one H100.", "r²SCAN force constants by finite differences, in our DFT code, 5 runs (162 to 163 atoms): 239 to 609 s each on 8 vCPUs (AMD EPYC, AMD EPYC 9755, Intel Xeon).", "the molecule O₂ in each method, in our DFT code (2 atoms): 44 s on one H200.", "rough r²SCAN relaxations of a search, in our DFT code (162 atoms): 11 s on one H200.", "r²SCAN relaxation and single point, in our DFT code (162 atoms): 11 s on one H200.", "single points in HSE06, DD-PBE0, HISS, with the search for lower states, in our DFT code (162 atoms): 60 s on one H200.", "HSE06 relaxation and single point, in our DFT code (162 atoms): 21 s on one H200.", "single points in r²SCAN, HSE06, DD-PBE0, HISS, with the search for lower states, in our DFT code (162 atoms): 129 s on one H200.", "single points in HSE06, with the search for lower states, in our DFT code (162 atoms): 36 s on one H200."]}